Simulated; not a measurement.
{"formula": "BaCu8Mg2V6O26", "space_group": "Pm", "property": "refractive index and optical absorption", "method": {"name": "r²SCAN by independent particles, moved to HSE06's gap, without excitons, local fields, phonons or spin–orbit coupling", "program": "dft", "known_error": "We have no test on magnets, and in our tests on 54 other crystals with direct gaps over 1.2 eV, it missed the refractive index measured below the gap by 3% on average."}, "notes": ["The onsets share the error of HSE06's gap. In our tests on nine magnetic oxides of copper, HSE06's gap was always wider than the measured one, by 1.4 eV on average.", "Coordinates of k are in the reciprocal axes of the conventional cell.", "The remaining notes are on the crystal's structure and ground state.", "r²SCAN can choose the wrong magnetic order, or give one to a crystal that really has none."], "caution": "Some of these results are doubtful; see the notes after them.", "structure": {"cell": {"a": 8.303, "b": 5.972, "c": 10.744, "beta": 98.36}, "sites": [["Ba", "1a", -0.003, 0, -0.0006], ["Cu", "1a", 0.0936, 0, 0.692], ["Cu", "1a", 0.3429, 0, 0.5284], ["Cu", "1b", 0.6324, 0.5, 0.6468], ["Cu", "1b", 0.8796, 0.5, 0.4739], ["Cu", "2c", 0.3796, 0.2474, 0.8204], ["Cu", "2c", 0.5934, 0.2534, 0.3559], ["Mg", "1a", 0.2945, 0, 0.2395], ["Mg", "1b", 0.6808, 0.5, 0.9527], ["V", "1a", 0.6099, 0, 0.0841], ["V", "1a", 0.6674, 0, 0.7136], ["V", "1a", 0.9581, 0, 0.376], ["V", "1b", 0.0146, 0.5, 0.7977], ["V", "1b", 0.3039, 0.5, 0.4623], ["V", "1b", 0.3501, 0.5, 0.092], ["O", "1a", 0.0564, 0, 0.2513], ["O", "1a", 0.1055, 0, 0.5111], ["O", "1a", 0.3288, 0, 0.7064], ["O", "1a", 0.4475, 0, 0.9723], ["O", "1a", 0.5431, 0, 0.2428], ["O", "1a", 0.5761, 0, 0.5608], ["O", "1a", 0.8695, 0, 0.7166], ["O", "1b", 0.1069, 0.5, 0.4707], ["O", "1b", 0.3999, 0.5, 0.6152], ["O", "1b", 0.4273, 0.5, 0.9349], ["O", "1b", 0.5143, 0.5, 0.201], ["O", "1b", 0.6453, 0.5, 0.4691], ["O", "1b", 0.8711, 0.5, 0.6631], ["O", "1b", 0.9134, 0.5, 0.9202], ["O", "2c", 0.1391, 0.2655, 0.8131], ["O", "2c", 0.2447, 0.2634, 0.1115], ["O", "2c", 0.3569, 0.2493, 0.3885], ["O", "2c", 0.616, 0.2487, 0.7884], ["O", "2c", 0.7256, 0.2228, 0.0599], ["O", "2c", 0.8297, 0.2258, 0.3695]], "relaxed_in": "r²SCAN", "starting_structure": "a calculated one from the Materials Project"}, "values": {"refractive_index_at_long_wavelengths": 2.09, "electronic_permittivity": 4.37, "refractive_index_at_589_nm": 2.17, "refractive_index_at_589_nm_by_polarisation": {"at 7° from c": 2.12, "along b": 2.14, "nearly perpendicular to the bc plane": 2.24}, "birefringence_at_long_wavelengths": 0.117, "birefringence_at_589_nm": 0.123, "abbe_number": 17, "onset_of_direct_absorption_at_1_per_μm_eV": 3.25, "onset_above_band_gap_eV": 0.23, "onset_of_direct_absorption_at_10_per_μm_eV": 3.6, "direct_absorption_at_589_nm_per_μm": 0, "efficiency_of_an_ideal_solar_cell_0.5_μm_thick_by_direct_absorption_percent": 2.8}, "ground_state": {"method": "r²SCAN", "program": "dft", "energy_above_hull_meV_per_atom": 19, "magnetic_order": "ferrimagnetic"}, "notes_on_the_results": {"notes": ["Every transition is moved up by 2.18 eV, which makes the least direct gap 3.03 eV, as in HSE06. That is also its band gap, to within 0.02 eV.", "The transition across r²SCAN's least direct gap, at the zone-boundary point k = (0, 0, 0.5), is forbidden or nearly so: its Kane energy 2|p|²/m is under 0.01 eV. The first transition at that point whose mean Kane energy is 1 eV or more lies 2.81 eV higher.", "Some polarisation reaches 1 per μm at 3.07 eV, and at 3.39 eV all of them do, a spread of 0.32 eV. The first polarisation lies along b and the last at 23° from a, 90° apart. In between, the strongest absorption falls back to 1.2 per μm, at 3.18 eV.", "Up to 10 eV, the mean ε₂, smoothed by 0.1 eV, has peaks of 2.0 at 3.7 eV and 5.0 at 7.3 eV.", "Sunlight (AM1.5G) offers 1.7 mA/cm² above the band gap of 3.02 eV, of which a film 500 nm thick on a mirror, with no reflection at its front, absorbs 1.1. With only the radiative loss of a perfect absorber with that gap, a film's efficiency would be 2.8%. That is as uncertain as the absorption near the edge.", "The shift exceeds the gap that it corrects, so the strength of the absorption near the edge is uncertain. Where that absorption is strong, the index is uncertain too, even at long wavelengths. In a magnet one shift for all transitions is crude, and those within an ion's own shell, which colour many such crystals, are missing.", "The remaining notes are on the crystal's structure and ground state.", "Its opposed Cu moments are equal, as in an antiferromagnet, and it counts as ferrimagnetic only because no symmetry relates their sites.", "Without a U, the gap in r²SCAN of a compound with moments on an open d shell can be several times too narrow."]}, "run_times": {"this_property": ["HSE06 single point with band energies (43 atoms, 18 k-points, bands at 6 k-points, spin-polarised): 3.3 min on 32 vCPUs (Intel Xeon).", "r²SCAN single point with independent-particle optics (43 atoms, 80 k-points, 40-point k-mesh for the optics, 361 bands, k·p interpolation between the k-points, spin-polarised): 7.6 min on 16 vCPUs (Intel Xeon).", "r²SCAN single point with independent-particle optics (43 atoms, 80 k-points, 1 k-point for the optics, 89 empty bands, spin-polarised): 3.1 min on 16 vCPUs (AMD EPYC).", "Together these used 4.6 vCPU-hours."]}}